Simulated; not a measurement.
{"material": "amorphous C₅₉B₄₁ at 2.167 g/cm³", "family": "covalent amorphous films", "design": {"base": "B", "second": "C", "second_percent": 59, "third": null, "third_percent": 0, "fourth": null, "fourth_percent": 0, "packing": 72}, "nominal_atomic_percent": {"B": 41.0, "C": 59.0}, "method": "One cell of this glass, which learned potentials quenched from the melt and DFT then relaxed. One cell's values scatter about the glass's. Springs hindered gas molecules from forming while it was hot, and where there is Si they also hinder any O from bonding to C or H. The density is an input. So fast a quench leaves far more dangling bonds than a real film has, and the composition may really crystallise or unmix. VASP then calculated the cells in r²SCAN+rVV10 at one k-point, without spin. A cell counts as relaxed if no force is over 0.15 eV/Å. A learned potential proposes how the ions follow a strain or a field, and directions in which it slides are pinned. That can leave one cell's modulus a fifth too high. The moduli are Voigt's averages, an upper bound. Neighbours are counted within 0.4 Å of the sum of their covalent radii but not across four-membered rings, and their means are over the atoms other than hydrogen. The mean bond length averages each kind of bond's median, and leaves out bonds to hydrogen. The formation energy is from the elements' crystals and molecules, whose runs had their own cutoff and k-meshes, with no correction. The electrons' responses are plain r²SCAN's. The spectrum is of independent electrons on a finer mesh, with the empty bands raised by HSE06's shift. The index is at 633 nm, from ε∞ in a finite field, with that spectrum's dispersion. A defect's absorption can pull a cell's index below √ε∞.", "check_against_measurements": {"summary": "Against measurements on deposited films, at their measured densities, this method's mean error, and its root-mean-square error in a change, were: Young's modulus 15% high and 31% (9 cases, and 4 with no value); index 31% high and 76% (10 cases, and 7 with no value); dielectric constant κ 4% low and 23% (13 cases, and 1 with no value). Over amorphous materials of all sorts, they were 1% high and 2% for 50 bond lengths, and 1% high and 13% for 53 coordination numbers. The index did no better than predicting no change. No formation energy or thermal conductivity was compared.", "properties": {"Young's modulus": {"bar": "missed, with an error in a change of 31%, against a bar of 22% and 143% for predicting no change", "least_change_taken_as_resolved": "37%"}, "dielectric constant κ": {"bar": "missed, with an error in a change of 23%, against a bar of 15% and 40% for predicting no change", "least_change_taken_as_resolved": "27%"}, "mean bond length": {"bar": "missed, with an error in a change of 2.7% among films, against a bar of 2% and 22% for predicting no change", "least_change_taken_as_resolved": "4%"}, "mean coordination number": {"bar": "missed, with an error in a change of 13% (15% among films), against a bar of 10% and 69% for predicting no change", "least_change_taken_as_resolved": "17%"}}, "failed": {"refractive index": "an error in a change of 76%, against a bar of 3.5% and 18% for predicting no change"}}, "atoms_in_the_cell": {"B": 42, "C": 60}, "density_g_per_cm3": 2.167, "youngs_modulus_gpa": 224.106, "mean_coordination": 3.49, "mean_bond_length_angstrom": 1.574, "formation_energy_ev_per_atom": 0.448, "pressure_gpa": -0.364, "bulk_modulus_gpa": 167.173, "shear_modulus_gpa": 87.776, "failures": [], "structure_from_the_learned_potential": {"cubic_cell_side_angstrom": 9.655, "positions_angstrom": {"B": [[6.68, 3.18, 1.173], [9.494, 7.547, 1.547], [3.042, 8.921, 4.939], [1.678, 2.65, 0.598], [5.312, 2.699, 0.152], [7.029, 2.276, 8.914], [7.119, 8.82, 2.016], [5.111, 4.081, 8.692], [1.82, 8.0, 9.576], [0.445, 8.082, 7.097], [1.575, 5.036, 7.064], [6.942, 4.661, 8.73], [8.449, 5.223, 6.819], [4.703, 0.309, 1.177], [2.277, 9.074, 2.222], [5.183, 2.218, 6.847], [7.119, 0.887, 4.514], [5.131, 2.492, 4.688], [8.637, 1.327, 2.34], [7.466, 6.542, 2.186], [6.332, 5.822, 6.28], [1.531, 4.364, 2.7], [9.218, 3.473, 7.895], [6.302, 2.518, 2.632], [4.992, 4.415, 2.984], [9.038, 0.334, 5.75], [5.702, 7.18, 0.268], [0.836, 0.29, 1.305], [1.723, 7.298, 3.479], [0.399, 2.739, 4.69], [2.326, 6.574, 7.562], [4.713, 0.661, 5.938], [3.784, 2.179, 2.364], [8.854, 0.784, 7.992], [7.0, 9.367, 9.619], [2.388, 3.912, 4.885], [9.168, 8.829, 3.756], [0.857, 5.856, 8.635], [7.92, 8.149, 6.952], [8.211, 3.188, 3.234], [3.466, 1.091, 7.162], [1.017, 1.625, 8.459]], "C": [[3.354, 0.062, 6.075], [4.178, 1.797, 0.835], [5.413, 5.104, 1.653], [6.45, 7.072, 5.265], [0.544, 1.54, 0.323], [0.826, 7.394, 5.719], [8.424, 5.384, 1.797], [0.583, 7.832, 4.421], [7.473, 1.784, 3.273], [1.403, 4.137, 1.143], [5.249, 7.245, 2.878], [5.296, 5.253, 4.241], [8.045, 3.565, 8.929], [8.224, 3.946, 1.854], [3.941, 4.867, 8.105], [7.329, 8.129, 5.528], [5.904, 6.506, 1.715], [7.879, 0.96, 9.221], [0.146, 4.873, 7.551], [8.425, 4.583, 5.481], [1.236, 7.426, 8.27], [8.733, 1.712, 0.752], [2.022, 5.437, 4.817], [5.491, 4.716, 5.533], [7.345, 7.229, 8.023], [2.992, 8.238, 3.626], [5.764, 4.359, 0.455], [4.807, 3.436, 5.85], [4.902, 2.835, 3.215], [5.694, 2.718, 8.227], [2.95, 4.298, 7.186], [5.679, 6.634, 4.131], [9.607, 2.058, 7.291], [3.656, 6.205, 8.309], [7.953, 9.269, 4.772], [5.883, 1.313, 5.353], [2.311, 1.959, 2.975], [3.36, 3.672, 6.05], [0.888, 5.256, 0.475], [8.214, 7.923, 2.38], [8.746, 3.763, 4.561], [6.149, 9.545, 1.286], [3.672, 8.776, 1.495], [9.527, 5.994, 1.248], [0.138, 0.516, 2.938], [1.678, 3.101, 3.738], [0.088, 1.741, 5.849], [2.598, 1.5, 8.394], [6.817, 7.888, 9.099], [4.236, 7.1, 9.31], [1.055, 8.423, 1.193], [2.95, 1.917, 0.015], [1.58, 0.783, 2.755], [1.711, 5.733, 3.471], [7.14, 5.799, 7.614], [4.145, 8.015, 2.709], [3.354, 7.979, 0.244], [8.268, 3.131, 0.657], [1.797, 6.305, 5.945], [9.036, 9.207, 7.106]]}}, "structure_relaxed_by_dft": {"cubic_cell_side_angstrom": 9.655, "positions_angstrom": {"B": [[6.585, 3.546, 1.421], [9.47, 7.602, 1.529], [3.049, 8.895, 5.0], [1.686, 2.695, 0.639], [5.317, 2.761, 0.273], [7.14, 2.292, 8.747], [7.046, 8.791, 1.885], [5.141, 4.187, 8.69], [1.836, 7.976, 9.578], [0.431, 8.011, 7.113], [1.617, 5.061, 6.835], [6.961, 4.566, 8.607], [8.515, 5.091, 6.807], [4.643, 0.272, 1.097], [2.219, 9.084, 2.225], [5.126, 2.225, 6.959], [7.035, 0.813, 4.445], [5.078, 2.421, 4.697], [8.567, 1.315, 2.299], [7.471, 6.575, 2.178], [6.396, 5.822, 6.292], [1.458, 4.366, 2.739], [9.274, 3.483, 7.846], [6.15, 2.466, 2.585], [5.062, 4.351, 3.008], [9.041, 0.308, 5.782], [5.793, 7.449, 0.378], [0.813, 0.322, 1.338], [1.718, 7.283, 3.539], [0.403, 2.62, 4.672], [2.495, 6.806, 7.397], [4.667, 0.693, 6.068], [3.721, 2.167, 2.369], [8.894, 0.775, 8.003], [7.111, 9.32, 9.507], [2.416, 3.941, 4.861], [9.073, 8.795, 3.715], [0.749, 5.838, 8.674], [7.989, 8.079, 6.988], [8.111, 3.112, 3.201], [3.441, 1.036, 7.224], [1.01, 1.669, 8.447]], "C": [[3.341, 9.634, 6.185], [4.166, 1.801, 0.846], [5.441, 5.095, 1.684], [6.413, 7.084, 5.317], [0.537, 1.573, 0.332], [0.778, 7.4, 5.706], [8.444, 5.423, 1.857], [0.526, 7.818, 4.4], [7.339, 1.708, 3.179], [1.359, 4.157, 1.168], [5.186, 7.211, 2.929], [5.396, 5.194, 4.262], [8.093, 3.557, 8.948], [8.196, 3.961, 1.845], [4.0, 5.023, 8.057], [7.326, 8.123, 5.579], [5.936, 6.513, 1.781], [7.877, 0.983, 9.189], [0.265, 4.883, 7.512], [8.353, 4.313, 5.556], [1.272, 7.326, 8.283], [8.692, 1.725, 0.739], [2.017, 5.454, 4.845], [5.621, 4.667, 5.553], [7.539, 7.083, 8.037], [2.952, 8.254, 3.664], [5.603, 4.379, 0.477], [4.896, 3.395, 5.876], [4.813, 2.777, 3.251], [5.734, 2.762, 8.306], [3.05, 4.45, 7.086], [5.649, 6.609, 4.179], [9.616, 2.048, 7.255], [3.786, 6.381, 8.231], [7.94, 9.278, 4.828], [5.79, 1.186, 5.249], [2.277, 1.976, 2.978], [3.46, 3.781, 5.98], [0.833, 5.272, 0.504], [8.181, 7.989, 2.396], [8.666, 3.533, 4.577], [6.008, 9.239, 1.003], [3.621, 8.791, 1.538], [9.533, 6.049, 1.286], [0.098, 0.571, 2.916], [1.629, 3.1, 3.759], [0.147, 1.668, 5.837], [2.575, 1.555, 8.402], [7.043, 7.803, 9.085], [4.336, 7.282, 9.301], [1.019, 8.453, 1.152], [2.93, 1.982, 0.022], [1.541, 0.818, 2.75], [1.702, 5.725, 3.495], [7.222, 5.706, 7.597], [4.112, 8.014, 2.742], [3.357, 8.048, 0.224], [8.344, 3.172, 0.664], [1.9, 6.428, 5.94], [9.085, 9.192, 7.161]]}}, "run_times": ["melt and quenches on learned NEPs in LAMMPS, and an anneal on PET-MAD-S 1.6, 6 runs (98 to 102 atoms): 4,723 to 5,412 s each on 4 vCPUs (AMD EPYC).", "r²SCAN+rVV10 relaxation in VASP, 6 runs (98 to 102 atoms): 509 to 1,732 s each on 16 vCPUs (AMD EPYC, Intel Xeon).", "r²SCAN response to a field in VASP, 3 runs (98 to 102 atoms): 1,133 to 1,661 s each on 16 vCPUs (AMD EPYC, Intel Xeon).", "r²SCAN+rVV10 force constants in VASP (98 atoms): 579 s on 16 vCPUs (AMD EPYC).", "r²SCAN+rVV10 elastic constants in VASP, 6 runs (98 to 102 atoms): 731 to 1,319 s each on 16 vCPUs (AMD EPYC, Intel Xeon).", "HSE06 levels in VASP, 4 runs (98 to 102 atoms): 34 to 91 s each on 16 vCPUs (AMD EPYC, Intel Xeon).", "r²SCAN optical spectrum in VASP, 4 runs (98 to 102 atoms): 212 to 315 s each on 16 vCPUs (AMD EPYC).", "r²SCAN+rVV10 force constants in VASP, with no result, 2 runs: 386 to 738 s each on 16 vCPUs (AMD EPYC).", "r²SCAN response to a field in VASP, with no result: 3,418 s on 16 vCPUs (AMD EPYC)."]}